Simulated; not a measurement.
{"formula": "KBaRhF6", "space_group": "F-43m", "property": "relaxed structure and formation energy", "method": {"name": "r²SCAN", "program": "dft", "known_error": "On oxides and halides in our tests, it missed measured formation enthalpies by 0.07 eV per atom and volumes by 1% on average. Its competing phases and elements may have used any of our builds. Put on one zero, their energies agreed within 0.13 meV per atom in nine of ten, but about one magnetic run in fifty ended in another state."}, "notes": ["A learned potential took the relaxation's first steps, and DFT finished it. No distortion of lower symmetry was looked for, except any that an order of spins or orbitals brings, so the crystal may be unstable against one.", "The hull is built from a list of measured and predicted phases of these elements, in the same method. Most of those were relaxed by a learned potential and then loosely by DFT, which in a few left the potential's cell as it was.", "In our tests the cohesive energies of 22 transition metals missed by 0.4 eV per atom on average, and a compound carries its elements' errors in proportion.", "The formation energy is relative to bcc K, bcc Ba, fcc Rh and F₂ molecules.", "Our list of phases has no other structure of this formula, so none was compared.", "In our tests on compounds of Rh, Ir, Pd, Pt or Au with oxygen or a halogen, the gap in r²SCAN was typically 30 to 50% narrower than HSE06's, which may itself be too wide."], "structure": {"cell": {"a": 8.145}, "sites": [["K", "4a", 0, 0, 0], ["Ba", "4b", 0.5, 0.5, 0.5], ["Rh", "4c", 0.25, 0.25, 0.25], ["F", "24g", 0.008, 0.25, 0.25]], "relaxed_in": "r²SCAN", "before_relaxation": {"source": "a calculated one, made by putting other elements into a structure from the Materials Project or the Crystallography Open Database and relaxing it with the learned potential PET-OMat", "space_group": "F-43m", "cell": {"a": 8.313}, "sites": [["K", "4a", 0, 0, 0], ["Ba", "4b", 0.5, 0.5, 0.5], ["Rh", "4c", 0.25, 0.25, 0.25], ["F", "24g", 0.0102, 0.25, 0.25]]}}, "values": {"formation_energy_eV_per_atom": -2.947, "energy_above_hull_meV_per_atom": 4, "cohesive_energy_eV_per_atom": 4.46, "band_gap_eV": 2.77, "gap_is_direct": true, "least_direct_gap_eV": 2.77, "density_g_per_cm3": 4.84, "volume_Å3_per_atom": 15.01, "magnetic_order": "none", "dimensions_of_bonding": 3, "is_polar": false, "nearest_neighbours_Å": {"Rh–F": 1.97, "Ba–F": 2.88, "K–F": 2.88}, "neighbours": {"K": "12 F at 2.88 Å [KF₁₂ cuboctahedron]", "Ba": "12 F at 2.88 Å [BaF₁₂ cuboctahedron]", "Rh": "6 F at 1.97 Å [RhF₆ octahedron]", "F": "1 Rh at 1.97 Å, 2 K at 2.88 Å and 2 Ba at 2.88 Å"}, "shortest_distances_of_other_pairs_Å": {"K–Rh": 3.53, "Ba–Rh": 3.53}, "lowest_mixture_of_other_formulas": [{"formula": "BaRhF5", "space_group": "P2_12_12_1", "share_of_atoms": 0.518, "formation_energy_eV_per_atom": -2.91, "structure_is_by_analogy": true}, {"formula": "K3RhF6", "space_group": "P2_1/c", "share_of_atoms": 0.37, "formation_energy_eV_per_atom": -2.639, "structure_is_by_analogy": true}, {"formula": "BaF2", "space_group": "Fm-3m", "share_of_atoms": 0.111, "formation_energy_eV_per_atom": -4.183, "structure_is_from": "the Materials Project"}], "energy_above_that_mixture_meV_per_atom": 4}, "notes_on_the_results": {"notes": ["Through its 12 F, Ba shares faces with 4 Rh, and corners with 12 Ba. Through its 6 F, Rh shares faces with 4 Ba. That count leaves out K.", "No moments survive from a start with parallel spins.", "The band gap is direct, at X."]}, "run_times": {"relaxation_and_ground_state": ["The learned potential PET-MAD, first guess at the structure, which DFT may not use (9 atoms): 13 s on 4 vCPUs (AMD EPYC).", "r²SCAN single point, 2 runs (9 atoms): 13 s (4×4×4 k-mesh, spin-polarised) and 15 s (7×7×7 k-mesh) on 4 vCPUs (Intel Xeon).", "r²SCAN relaxation (9 atoms, 4×4×4 k-mesh, 4 steps): 12 s on 4 vCPUs (Intel Xeon).", "r²SCAN single point with band energies, 3 runs (9 atoms, 4×4×4 k-mesh): from 12 s (bands at 11 k-points) to 20 s (bands at 33 k-points) on 4 vCPUs (Intel Xeon), summing to 44 s.", "Together these used 6.5 vCPU-minutes."]}}